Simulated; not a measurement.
{"formula": "SmRh2", "space_group": "Fd-3m", "property": "relaxed structure and ground state", "method": {"name": "r²SCAN+D4", "program": "our DFT code", "in_general": "The crystal is relaxed with density functional theory in our DFT code, a plane-wave PAW code, using r²SCAN+D4, with spin. That is r²SCAN, a meta-GGA functional, with the D4 correction for dispersion forces. DFT starts from a learned potential's guess (PET-MAD or PET-OMat) where that lies near the starting structure, and from the starting structure too where the guess goes far. A few collinear magnetic orders are tried wherever a moment survives, and the relaxation keeps the starting symmetry unless such an order lowers it. All this is at 0 K, for perfectly ordered crystals, without zero-point energy, spin–orbit coupling or a Hubbard U. D4 adds an attraction between pairs of atoms, whose strength goes by their elements, their numbers of neighbours and their estimated charges, and a term for triples. For many elements the pairs' strength can change abruptly with the number of neighbours, which put steps of up to 40 meV per atom in the energies of their measured crystals as we scaled the cells. Such steps turned up with Be, Na, Mg, K, Ca, Cr, Mn, Fe, Co, Ni, Rb, Sr, Tc, Ru, Pd, In, Sn, Cs, Ba, Eu, Re, Os, Tl and Pb, though seldom with some of them. Smaller ones, of up to about 7 meV per atom, also turned up with some of the other elements, most often Mo and W.", "caveats": ["Holding 4f in the core leaves false steps in formation energy. Beyond La's own error against measurement, our sesquioxides in plain r²SCAN are bound too weakly by 0.4 eV for each Pr, 0.25 for Nd and 0.1 for Sm, and too strongly by up to 0.1 for Tb to Er and 0.2 for Tm.", "The steps are smaller in alloys. The energy above competing phases mostly cancels these steps. A frozen 4f shell overstates the lanthanides' contraction. In our r²SCAN tests against measured cells, insulators' volumes were typically 2% too large with Pr or Nd and 1 to 2% too small with Dy to Tm, against 0.5% too large with Y, La or Lu.", "Our PAW files hold the 4f electrons of Sm in the core, as those of a trivalent ion, so its 4f moments and levels are left out unless a method treats that shell by name."]}, "notes": ["Sm is calculated as trivalent, with its 4f electrons held in the core, so their moment and levels are left out. Its PAW file is pslibrary's, regenerated by Quantum ESPRESSO 7.5's atomic code with an added f projector that was set by agreement with VASP.", "Holding 4f in the core leaves false steps in formation energy. Beyond La's own error against measurement, our sesquioxides in plain r²SCAN are bound too weakly by 0.4 eV for each Pr, 0.25 for Nd and 0.1 for Sm, and too strongly by up to 0.1 for Tb to Er and 0.2 for Tm. Gd's and Lu's, with 4f in the valence, are 0.15 and 0.2 too weak on that scale. The steps are smaller in alloys. The energy above competing phases mostly cancels these steps. A frozen 4f shell overstates the lanthanides' contraction. In our r²SCAN tests against measured cells, insulators' volumes were typically 2% too large with Pr or Nd and 1 to 2% too small with Dy to Tm, against 0.5% too large with Y, La or Lu."], "values": {"volume_Å3_per_atom": 17.78, "density_g_per_cm3": 11.09, "band_gap_eV": 0.0, "magnetic_order_without_4f_moments": "none"}, "structure": {"origin_choice": 2, "cell": {"a": 7.529}, "sites": [["Sm", "8a", 0.125, 0.125, 0.125], ["Rh", "16d", 0.5, 0.5, 0.5]], "relaxed_in": "r²SCAN+D4", "starting_structure": "a measured one from the Crystallography Open Database", "before_relaxation": {"space_group": "Fd-3m", "origin_choice": 2, "cell": {"a": 7.54}, "sites": [["Sm", "8a", 0.125, 0.125, 0.125], ["Rh", "16d", 0.5, 0.5, 0.5]]}}, "measured": ["Measured at an unlisted temperature: a = 7.540 Å (Zeitschrift für Metallkunde 64, 197, 1973; COD 1538084). The relaxed volume is 0.4% smaller."], "notes_on_the_results": {"notes": ["Relaxed SmRh₂: space group Fd-3m, 6 atoms in the primitive cell, 17.78 Å³ per atom, 11.09 g/cm³", "Neighbours: Sm has 12 Rh at 3.12 Å and 4 Sm at 3.26 Å. Rh has 6 Rh at 2.66 Å and 6 Sm at 3.12 Å [icosahedron].", "Formation energy: −0.739 eV per atom, from rhombohedral Sm (space group R-3m) and fcc Rh (space group Fm-3m).", "Magnetism: no moments. No lower state came from starting with parallel spins. Sm's 4f moment is left out, since its 4f electrons are held in the core.", "Band gap (r²SCAN+D4): none, so it is a metal. The density of states at the Fermi level, averaged over about 0.1 eV, is 0.44 per eV per atom."]}, "run_times": {"this_calculation": ["The learned potential PET-OMat, first guess at the structure, which DFT may not use (6 atoms): 7 s on 4 vCPUs (AMD EPYC).", "Our DFT code, r²SCAN+D4 single point, 5 runs (6 atoms): from 4 s (7×7×7 k-mesh, light settings) to 7 s (7×7×7 k-mesh, spin-polarised, light settings) on 4 vCPUs (AMD EPYC), summing to 27 s.", "Our DFT code, r²SCAN+D4 relaxation (6 atoms, 7×7×7 k-mesh, 5 steps): 7 s on 4 vCPUs (AMD EPYC).", "Our DFT code, r²SCAN+D4 single point with band energies (6 atoms, 432 k-points, bands at 83 k-points): 6 s on 4 vCPUs (AMD EPYC).", "Together these used 3.1 vCPU-minutes."]}}